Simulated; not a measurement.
{"formula": "CuIn3P2S2", "space_group": "P-4m2", "property": "Seebeck coefficient against doping and temperature", "of": {"carriers": "holes"}, "method": {"name": "Boltzmann equation at a constant relaxation time, on HSE06's bands with spin–orbit coupling, as our own script fitted them to its levels and r²SCAN's", "program": "The DFT code and BoltzTraP2 26.3.1", "known_error": "In our tests on 16 doped crystals with gaps under 1 eV in r²SCAN, it missed 66 measured coefficients by 20 μV/K in the median, and nine in ten by under 70. Our checks add no k-points between the lines that a note describes, so a value can occasionally be off by several times what they show, above all where many bands cross near an edge, as in a supercell."}, "notes": ["Each mass is that of one parabolic band with as many holes and the same conductivity or Seebeck coefficient.", "The values without an axis are for grains of all orientations side by side.", "While one sign of carrier conducts, the coefficient depends on how the relaxation time changes with energy, and not on its length. The second set of values has scattering in proportion to the density of states, which in doped crystals missed measurements by more, nearly always falling short, and sometimes had the wrong sign.", "The highest power factor is sought among the dopings of 10¹⁷ to 10²¹ per cm³ that give the coefficient the carriers' own sign, and leave the Fermi level within 0.5 eV of the gap.", "Doping only moves the Fermi level in the static crystal's bands, which is crude at 10²¹ per cm³. Phonon drag and polarons are left out, and whether the crystal can be so doped or so heated isn't calculated.", "The remaining notes are on the crystal's structure and ground state.", "r²SCAN puts Cu's and Ag's filled d levels too high, so such a compound's gap is typically 0.6 to 1.1 eV too narrow, and can close."], "caution": "Some of these results are doubtful; see the notes after them.", "structure": {"cell": {"a": 4.082, "c": 11.261}, "sites": [["Cu", "1a", 0, 0, 0], ["In", "1d", 0, 0, 0.5], ["In", "2f", 0.5, 0.5, 0.2325], ["P", "2g", 0, 0.5, 0.3658], ["S", "2g", 0, 0.5, 0.8981]], "relaxed_in": "r²SCAN", "starting_structure": "a calculated one, made by putting other elements into a structure from the Materials Project or the Crystallography Open Database and relaxing it with the learned potential PET-OMat"}, "values": {"net_doping_per_cm3": [1e+18, 1e+19, 1e+20, 1e+21], "seebeck_coefficient_microvolt_per_K": {"300 K": [578, 384, 211, 59], "600 K": [683, 485, 290, 108], "900 K": [665, 530, 334, 145]}, "seebeck_coefficient_with_scattering_by_density_of_states_microvolt_per_K": {"300 K": [459, 266, 110, 49], "600 K": [599, 404, 219, 80], "900 K": [-412, 429, 279, 111]}, "seebeck_coefficient_by_axis_microvolt_per_K": {"a": {"300 K": [594, 398, 218, 63], "600 K": [691, 493, 297, 116], "900 K": [684, 540, 343, 155]}, "c": {"300 K": [546, 354, 192, 49], "600 K": [659, 462, 268, 79], "900 K": [605, 498, 301, 104]}}, "conductivity_over_relaxation_time_1e18_per_ohm_m_s": {"300 K": [0.032, 0.32, 3.0, 23], "600 K": [0.026, 0.26, 2.5, 21], "900 K": [0.023, 0.22, 2.2, 19]}, "conductivity_over_relaxation_time_by_axis_1e18_per_ohm_m_s": {"a": {"300 K": [0.033, 0.33, 3.2, 26], "600 K": [0.028, 0.28, 2.8, 24], "900 K": [0.026, 0.25, 2.5, 23]}, "c": {"300 K": [0.031, 0.3, 2.5, 17], "600 K": [0.02, 0.2, 1.9, 14], "900 K": [0.016, 0.15, 1.5, 11]}}, "undoped_seebeck_coefficient_microvolt_per_K": {"600 K": -649, "900 K": -435}, "undoped_seebeck_coefficient_with_scattering_by_density_of_states_microvolt_per_K": {"600 K": -819, "900 K": -528}, "undoped_seebeck_coefficient_by_axis_microvolt_per_K": {"a": {"600 K": -620, "900 K": -408}, "c": {"600 K": -706, "900 K": -488}}, "undoped_conductivity_over_relaxation_time_1e18_per_ohm_m_s": {"600 K": 0.0003, "900 K": 0.015}, "undoped_conductivity_over_relaxation_time_by_axis_1e18_per_ohm_m_s": {"a": {"600 K": 0.00029, "900 K": 0.015}, "c": {"600 K": 0.0003, "900 K": 0.015}}, "undoped_carriers_of_each_sign_per_cm3": {"600 K": 1300000000000000.0, "900 K": 7e+16}, "fermi_level_below_the_valence_band_top_eV": {"300 K": [-0.1, -0.04, 0.03, 0.15], "600 K": [-0.27, -0.15, -0.03, 0.14], "900 K": [-0.47, -0.29, -0.11, 0.11]}, "conductivity_mass_in_electron_masses": {"300 K": [0.87, 0.88, 0.95, 1.2], "600 K": [1.1, 1.1, 1.1, 1.4], "900 K": [1.3, 1.3, 1.3, 1.5]}, "seebeck_mass_in_electron_masses": {"300 K": [1.9, 2.0, 2.3, 2.0], "600 K": [2.2, 2.2, 2.2, 2.0], "900 K": [2.1, 2.1, 2.1, 1.9]}, "highest_power_factor_over_relaxation_time_1e10_W_per_m_K2_s": {"300 K": 16, "600 K": 30, "900 K": 41}, "doping_at_that_power_factor_per_cm3": {"300 K": 3e+20, "600 K": 4e+20, "900 K": 7e+20}, "seebeck_coefficient_at_that_power_factor_microvolt_per_K": {"300 K": 142, "600 K": 172, "900 K": 175}, "gap_of_these_bands_eV": 1.02}, "ground_state": {"method": "r²SCAN", "program": "dft", "energy_above_hull_meV_per_atom": 15, "magnetic_order": "none"}, "notes_on_the_results": {"notes": ["The bands are r²SCAN's, corrected by a fit to HSE06's own levels at 41 k-points. Near the edges the fit misses a point that is left out of it by about 8 meV, on average.", "The bands have a gap of 1.02 eV, against a gap of 0.27 eV in r²SCAN with spin–orbit coupling.", "Within 0.3 eV of their top, the valence bands have maxima at Γ (one valley) and at Γ (one valley, shared by 2 bands, 0.07 eV lower).", "The sums count the calculated bands' states within 1.2 eV of the band edges, with BoltzTraP2's limit on the Fermi function's argument (fd._FD_XMAX) set to 60. For the second set, our script finds the mean squared velocity at each energy in bins of 0.005 meV, on up to eight randomly shifted k-meshes.", "BoltzTraP2 interpolated the bands from 515 k-points that symmetry leaves distinct, and misses further points near the edges by about 1 meV. The crystal's lattice planes lie up to 11.3 Å apart, so each k-point near a band edge was put on a line of 16 across the zone, at right angles to those planes. As a check, the sums were repeated with lines of half as many, and with a Fourier series that is smoother from one line to the next, each time with other random shifts. That changes the given tables of Seebeck coefficients and conductivities by 2% or less, with a coefficient's size taken as at least 86 μV/K and at most 500.", "The undoped crystal's own electrons and holes change the coefficient by 10 μV/K or more up to 10¹⁸ per cm³ at 900 K, and the second set's often at heavier doping and lower temperature too. Those values hang on the gap, and on giving electrons and holes the same relaxation time.", "The undoped values hang on the gap, and the coefficient above all on the assumption that electrons and holes have the same relaxation time. At 600 and 900 K they hold only for a perfect crystal, since a real one's defects can outnumber so few carriers. At 300 K so few carriers cross the gap that they aren't given."]}, "run_times": {"this_property": ["r²SCAN+SOC single point with band energies, 8 runs (8 atoms, 100 k-points): from 10 s (bands at 10 k-points) to 69 s (bands at 126 k-points) on 16 vCPUs, summing to 4.7 min.", "r²SCAN+SOC single point with band energies, 2 runs (8 atoms, 100 k-points, bands at 8 k-points): 33 to 42 s each on 4 vCPUs (AMD EPYC).", "Gaussian-process model of a hybrid's correction to the bands, 3 runs: 1 to 2 s each on 4 vCPUs (Intel Xeon), summing to 4 s.", "HSE06+SOC single point with band energies, 2 runs (8 atoms, 36 k-points, light settings): 2.3 min (bands at 13 k-points) and 3.1 min (bands at 18 k-points) on 16 vCPUs (AMD EPYC).", "BoltzTraP2, band interpolation and Boltzmann transport, 3 runs (8 atoms, 14 bands): from 27 s (325 irreducible k-points) to 35 s (515 irreducible k-points) on 4 vCPUs (AMD EPYC), summing to 89 s.", "BoltzTraP2, band interpolation and search for valleys (8 atoms, 14 bands, 143 irreducible k-points): 11 s on 4 vCPUs (AMD EPYC).", "Together these used 2.9 vCPU-hours."]}}